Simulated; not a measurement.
{"formula": "Sc3Zr3RhTe2", "space_group": "P-62m", "property": "magnetic ground state among collinear orders", "method": {"name": "r²SCAN", "program": "dft", "known_error": "On metals with no moment on V to Ni or in an f shell in our tests, it told rightly whether a magnet has a net moment or is an antiferromagnet in 4 of 7, gave moments to 7 of 18 that have no magnetic order, and made weak magnets' moments several times too large. Its competing phases and elements may have used any of our builds. Put on one zero, their energies agreed within 0.13 meV per atom in nine of ten, but about one magnetic run in fifty ended in another state."}, "notes": ["The moments are spins alone, and a site's is that within a sphere whose radius is about 0.4 of its atom's shortest bond.", "The values with spin–orbit coupling rest on a further run, with no atom moved and the spins started along c. All the others leave it out.", "The polarisation is averaged over about 0.1 eV."], "caution": "Some of these results are doubtful; see the notes after them.", "structure": {"cell": {"a": 7.8, "c": 3.661}, "sites": [["Sc", "3f", 0.243, 0, 0], ["Zr", "3g", 0.5954, 0, 0.5], ["Rh", "1b", 0, 0, 0.5], ["Te", "2c", "1/3", "2/3", 0]], "relaxed_in": "r²SCAN", "starting_structure": "a calculated one from the Open Quantum Materials Database"}, "values": {"magnetic_order": "ferromagnetic", "kind_of_order_is_decided_in_this_method": false, "net_moment_μB_per_formula_unit": 1.02, "magnetisation_T": 0.062, "site_moments_μB": {"Sc": 0.1, "Zr": 0.07, "Rh": 0.05}, "spin_polarisation_at_fermi_level_percent": 31, "with_spin_orbit": {"net_spin_moment_μB_per_formula_unit": 1.01}, "without_it_on_the_same_k_points": {"net_spin_moment_μB_per_formula_unit": 1.02}, "list_of_orders": [{"order": "parallel spins", "energy_meV_per_magnetic_atom": -0.8}, {"order": "no moments", "energy_meV_per_magnetic_atom": 0}]}, "ground_state": {"method": "r²SCAN", "program": "dft", "energy_above_hull_meV_per_atom": 68}, "notes_on_the_results": {"notes": ["By their coarse meshes of k-points, the list's energies can be several meV off.", "The magnetic order is undecided, since the lowest states are too close to rank with confidence. One of them has no moments, and the values are for another. The pairs that Te bridges at over 140° are Sc–Te–Zr at 5.69 Å (142°). DFT often gives a metal weak moments that the real one lacks, so this one's may not be real.", "This is the lowest state found from eight collinear starts. The list's distances and energies, per Sc or Zr atom, are from rougher runs with fewer k-points, on the structure relaxed from parallel spins. With the full k-points, and relaxed only where that promised a gain, the best other state lies 1.9 meV per Sc or Zr atom higher."]}}